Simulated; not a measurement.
{"formula": "YPtP", "space_group": "P-6m2", "property": "relaxed structure and formation energy", "method": {"name": "r²SCAN", "program": "our DFT code", "known_error": "On compounds other than oxides and halides in our tests, it missed measured formation enthalpies by 0.06 eV per atom and volumes by 1.6% on average. Its competing phases and elements may have used one too. Put on one zero, their energies agreed within 0.13 meV per atom in nine of ten, but about one magnetic run in fifty ended in another state."}, "notes": ["A learned potential took the relaxation's first steps, and DFT finished it. No distortion of lower symmetry was looked for, except any that an order of spins or orbitals brings, so the crystal may be unstable against one.", "The values with spin–orbit coupling rest on a further run, with no atom moved. All the others leave it out. In our tests on six compounds, our DFT code and VASP differed by 0.01 eV per atom on average in the coupling's effect on the formation energy.", "The hull is built from a list of measured and predicted phases of these elements, in the same method. Most of those were relaxed by a learned potential and then loosely by DFT, which in a few left the potential's cell as it was.", "In our tests the cohesive energies of 22 transition metals missed by 0.4 eV per atom on average, and a compound carries its elements' errors in proportion.", "The states at the Fermi level are averaged over about 0.1 eV.", "The formation energy is relative to hcp Y (ferromagnetic in r²SCAN, unlike the real metal; the moments lower that metal by about 40 meV per Y atom), fcc Pt and black P (measured enthalpies usually start from red P or else from white P, which lies higher)."], "caution": "Some of these results are doubtful; see the notes after them.", "values": {"formation_energy_eV_per_atom": -1.518, "energy_above_hull_meV_per_atom": 0, "cohesive_energy_eV_per_atom": 5.91, "band_gap_eV": 0.0, "states_at_fermi_level_per_eV_per_atom": 0.36, "unenhanced_sommerfeld_coefficient_mJ_per_K2_per_mol_of_atoms": 0.84, "density_g_per_cm3": 9.16, "volume_Å3_per_atom": 19.03, "magnetic_order": "none", "formation_energy_with_spin_orbit_eV_per_atom": -1.507, "band_gap_with_spin_orbit_eV": 0.0, "states_at_fermi_level_with_spin_orbit_per_eV_per_atom": 0.36, "dimensions_of_bonding": 3, "is_polar": false, "nearest_neighbours_Å": {"Pt–P": 2.37, "Y–P": 3.07}, "neighbours": {"Y": "6 P at 3.07 Å and 6 Pt at 3.07 Å [YP₆ trigonal prism]", "Pt": "3 P at 2.37 Å and 6 Y at 3.07 Å [PtP₃ trigonal plane]", "P": "3 Pt at 2.37 Å and 6 Y at 3.07 Å"}, "shortest_distances_of_other_pairs_Å": {"Y–Y": 3.92, "Pt–Pt": 3.92}, "lowest_mixture_of_other_formulas": [{"formula": "YPt3P", "space_group": "P4mm", "share_of_atoms": 0.556, "formation_energy_eV_per_atom": -1.109, "structure_is_by_analogy": true}, {"formula": "YP", "space_group": "Fm-3m", "share_of_atoms": 0.444, "formation_energy_eV_per_atom": -1.872, "structure_is_from": "the Materials Project"}], "energy_above_that_mixture_meV_per_atom": -70}, "structure": {"cell": {"a": 4.101, "c": 3.92}, "sites": [["Y", "1a", 0, 0, 0], ["Pt", "1d", "1/3", "2/3", 0.5], ["P", "1f", "2/3", "1/3", 0.5]], "relaxed_in": "r²SCAN", "before_relaxation": {"source": "a calculated one from the Materials Project", "space_group": "P-6m2", "cell": {"a": 4.103, "c": 3.916}, "sites": [["Y", "1a", 0, 0, 0], ["Pt", "1d", "1/3", "2/3", 0.5], ["P", "1f", "2/3", "1/3", 0.5]]}}, "notes_on_the_results": {"notes": ["Through its 6 P, Y shares faces with 2 Y, edges with 6 Y and 6 Pt, and corners with 12 Y (Y–P–Y 135°) and 6 Pt. Through its 3 P, Pt shares edges with 6 Y, and corners with 6 Y and 6 Pt (Pt–P–Pt 120°).", "Another structure of this formula, one built by analogy with a form of YPtAs, in space group P6_3/mmc, lies 1 meV per atom above the crystal, which counts as a tie, and has nearly the same volume.", "The relaxed crystal is itself among the listed phases, one from the Materials Project, and the Materials Project or the COD lists a sample in its space group.", "No lower state came from starting with parallel spins."]}, "run_times": {"relaxation_and_ground_state": ["Our DFT code, r²SCAN single point, 4 runs (3 atoms): from 6 s (9×9×9 k-mesh, light settings) to 8 s (9×9×9 k-mesh, spin-polarised, light settings) on 4 vCPUs (AMD EPYC), summing to 28 s.", "Our DFT code, r²SCAN relaxation (3 atoms, 810 k-points, 4 steps): 10 s on 4 vCPUs (AMD EPYC).", "Our DFT code, r²SCAN relaxation (3 atoms, 4,352 k-points, 5 steps): 10 s on 16 vCPUs (AMD EPYC).", "Our DFT code, r²SCAN single point with band energies (3 atoms, 10×10×10 k-mesh, bands at 288 k-points): 10 s on 4 vCPUs (AMD EPYC).", "Our DFT code, r²SCAN single point with density of states (3 atoms, 2,940 k-points): 12 s on 4 vCPUs (AMD EPYC).", "Our DFT code, r²SCAN+SOC single point with density of states (3 atoms, 2,940 k-points): 11 s on 16 vCPUs (AMD EPYC).", "Together these used 9.6 vCPU-minutes."]}}